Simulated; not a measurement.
{"formula": "MgMnTi2O6", "space_group": "R3", "property": "relaxed structure and formation energy", "method": {"name": "r²SCAN+U (U = 1.7 eV on Mn and 1.4 eV on Ti)", "program": "dft", "known_error": "On oxides and halides with a U in our tests, it missed measured formation enthalpies by 0.03 eV per atom and volumes by 1% on average. Its competing phases and elements may have used any of our builds. Put on one zero, their energies agreed within 0.13 meV per atom in nine of ten, but about one magnetic run in fifty ended in another state."}, "notes": ["A learned potential took the relaxation's first steps, and DFT finished it. No distortion of lower symmetry was looked for, except any that an order of spins or orbitals brings, so the crystal may be unstable against one.", "The hull is built from a list of measured and predicted phases of these elements, in the same method. Most of those were relaxed by a learned potential and then loosely by DFT, which in a few left the potential's cell as it was.", "The energies of the metals with a U, and of O₂, F₂ and Cl₂, each have a shift that is fitted to measured formation enthalpies.", "A label such as Ti1 counts that element's sites, in the structure's order.", "The formation energy is relative to hcp Mg, Mn's fitted energy, Ti's fitted energy and O₂'s fitted energy.", "Our list of phases has no other structure of this formula, so none was compared.", "The relaxed crystal is itself among the listed phases, one from the Materials Project.", "Its gap is called direct or indirect in the zone of the magnetic cell, which is twice as large as the crystal's primitive cell and folds its bands.", "In our tests on oxides of divalent Mn or Ni, the gap in r²SCAN with a U was mostly too narrow, by up to 1.8 eV.", "r²SCAN+U can choose the wrong magnetic order, or give one to a crystal that really has none."], "values": {"formation_energy_eV_per_atom": -3.042, "energy_above_hull_meV_per_atom": 3, "band_gap_eV": 2.56, "gap_is_direct": false, "least_direct_gap_eV": 2.58, "density_g_per_cm3": 4.26, "volume_Å3_per_atom": 10.57, "magnetic_order": "antiferromagnetic", "kind_of_order_is_decided_in_this_method": true, "net_moment_μB_per_formula_unit": 0.0, "dimensions_of_bonding": 3, "is_polar": true, "nearest_neighbours_Å": {"Ti–O": 1.88, "Mg–O": 2.06, "Mn–O": 2.1}, "neighbours": {"Mg": "6 O (3 at 2.06 and 3 at 2.16 Å) [MgO₆ octahedron, angles 76 to 101°]", "Mn": "6 O (3 at 2.10 and 3 at 2.27 Å) [MnO₆ octahedron, angles 74 to 105°]", "Ti1": "6 O (3 at 1.88 and 3 at 2.09 Å) [TiO₆ octahedron, uneven bonds, angles 82 to 101°]", "Ti2": "6 O (3 at 1.88 and 3 at 2.09 Å) [TiO₆ octahedron, uneven bonds, angles 79 to 104°]", "O1": "2 Ti at 1.88 and 2.09 Å, 1 Mg at 2.06 Å and 1 Mn at 2.27 Å", "O2": "2 Ti at 1.88 and 2.09 Å, 1 Mn at 2.10 Å and 1 Mg at 2.16 Å"}, "shortest_distances_of_other_pairs_Å": {"Mg–Ti": 2.95, "Mn–Ti": 2.99, "Ti–Ti": 3.0, "Mg–Mn": 3.03}, "lowest_mixture_of_other_formulas": [{"formula": "MgTiO3", "space_group": "R-3", "share_of_atoms": 0.5, "formation_energy_eV_per_atom": -3.251, "structure_is_from": "the Materials Project"}, {"formula": "MnTiO3", "space_group": "R-3", "share_of_atoms": 0.5, "formation_energy_eV_per_atom": -2.84, "structure_is_from": "the Materials Project"}], "energy_above_that_mixture_meV_per_atom": 3}, "structure": {"cell": {"a": 5.108, "c": 14.042}, "sites": [["Mg", "3a", 0, 0, 0], ["Mn", "3a", 0, 0, 0.2847], ["Ti", "3a", 0, 0, 0.4978], ["Ti", "3a", 0, 0, 0.7901], ["O", "9b", 0.0157, 0.6499, 0.067], ["O", "9b", 0.0511, 0.3511, 0.5579]], "relaxed_in": "r²SCAN+U (U = 1.7 eV on Mn and 1.4 eV on Ti)", "before_relaxation": {"source": "a calculated one from the Materials Project", "space_group": "R3", "cell": {"a": 5.151, "c": 14.213}, "sites": [["Mg", "3a", 0, 0, 0], ["Mn", "3a", 0, 0, 0.2858], ["Ti", "3a", 0, 0, 0.4989], ["Ti", "3a", 0, 0, 0.789], ["O", "9b", 0.0144, 0.6488, 0.0669], ["O", "9b", 0.0512, 0.3499, 0.5576]]}}, "notes_on_the_results": {"notes": ["Through its 6 O, Mg shares a face with 1 Ti, edges with 3 Mn, and corners with 9 Ti. Through its 6 O, Mn shares a face with 1 Ti, edges with 3 Mg, and corners with 9 Ti. Through its 6 O, Ti1 shares a face with 1 Mn, edges with 3 Ti, and corners with 6 Mg and 3 Mn. Through its 6 O, Ti2 shares a face with 1 Mg, edges with 3 Ti, and corners with 3 Mg and 6 Mn.", "Occupations of the d shells' natural orbitals, out of 1 for each spin, with U = 1.7 eV on Mn and 1.4 eV on Ti: Mn, majority 0.99 × 3, 0.98 × 2 and minority 0.09 × 2, 0.04, 0.03 × 2; Ti1, 0.29 × 2, 0.18, 0.17 × 2 in both spins; Ti2, 0.29 × 2, 0.18 × 2, 0.17 in both spins."]}, "run_times": {"relaxation_and_ground_state": ["r²SCAN+U single point, 7 runs (spin-polarised): from 6 s (10 atoms, 98 k-points) to 2.2 min (20 atoms, 216 k-points) on 4 vCPUs, summing to 3.8 min.", "r²SCAN+U relaxation (10 atoms, 98 k-points, spin-polarised, 6 steps): 21 s on 4 vCPUs (Intel Xeon Platinum 8488C).", "r²SCAN+U single point with band energies (20 atoms, 216 k-points, bands at 134 k-points, spin-polarised): 5 s on one H100 GPU.", "r²SCAN+U single point with band energies, 2 runs (20 atoms, 216 k-points, spin-polarised): 92 s (bands at 30 k-points) and 1.8 min (bands at 46 k-points) on 4 vCPUs (Intel Xeon).", "Together these used 30 vCPU-minutes and 5 s of an H100."]}}